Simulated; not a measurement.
{"material": "amorphous SiO₂/largely crystalline HfO₂ with an oxide layer of 75% Sm and 25% Zr", "family": "dipole layers between amorphous silica and largely crystalline hafnia", "design": {"dopant": "Zr", "codopant": "Sm", "share": 75}, "added_cations_1e14_per_cm2": {"Sm": 5.44, "Zr": 1.81}, "method": "Learned potentials made this structure. NEP89 quenched the two films, and PET-MAD relaxed them, and then, with every mass set to 25 u, melted the middle of the stack at 5000 K, held it at 3200 K for 4.5 ps, cooled it to 1400 K in 9 ps and then to 100 K, and relaxed it. r²SCAN in our DFT code at 500 eV (PAW, Γ point, dipole correction) then relaxed it for up to 12 steps, towards 0.12 eV/Å. Atoms tagged 0 stayed where the potentials put them, and those tagged 2 moved as one body. The undoped stacks' and crystalline oxides' values were calculated beforehand in our DFT code, with the same PAW files. A threshold shift is the vacuum step of a blank, which is the same stack with a layer of HfO₂, less this stack's. The learned potential is poor for open 4f shells, so it melted Y in place of Sm, and only the DFT relaxation tells the two apart. There Sm is trivalent, with its 4f electrons held in the core, so their levels are left out of the gap.", "check_against_measurements": "This method missed its check: for six elements, differences between mean shifts were 0.32 V off, where 0.25 was allowed and predicting no change gives 0.44. That supports a large change's direction, and not its size. The other quantities are unchecked. No measured shift was compared for Sm. No measured shift was compared for Zr.", "limits": "There is no silicon channel, gate metal or fixed charge, and the layer was put at the interface by hand. The potentials have no explicit long-range electrostatics. PET-MAD's energies favour large dipoles more than r²SCAN's do, so it probably exaggerates differences between layers. The slab's free faces can set its gap. The melt's height is fixed by an assumed volume for each oxide, which the added thickness mostly repeats.", "note": "This is one small glass. Its step scatters from glass to glass by 0.6 to 1.2 V, depending on the layer, so only the mean of many is a prediction. A state's shares are as our DFT code divides it among the atoms, and another division would give other shares.", "caution": "Some of these results are doubtful; see the notes after them.", "zero_of_the_shifts": "The blank only adds HfO₂ to HfO₂, which should shift nothing, yet its vacuum step lies 0.26 ± 0.05 V from that of the stack with no layer, for an unknown cause. So the zero of these shifts is unsure by about that much, and those from the blank were mostly more negative than the measured ones.", "threshold_shift_of_all_cells_V": {"mean": -0.406, "standard_error": 0.067, "cells": 128, "mean_from_the_stack_with_no_layer": -0.142}, "r2SCAN": {"vacuum_step_hafnia_less_silica_eV": -1.139, "slab_gap_eV": 4.516, "highest_filled_state_shares": {"O": 0.96, "Si": 0.0, "Hf": 0.04, "Sm": 0.0, "Zr": 0.0}, "lowest_empty_state_shares": {"O": 0.47, "Si": 0.01, "Hf": 0.29, "Sm": 0.12, "Zr": 0.12}, "threshold_shift_V": -0.385, "largest_force_left_eV_per_angstrom": 0.097, "dopants": {"Sm": {"effective_coordination_number": 4.91, "oxygen_bond_angstrom": 2.309, "share_of_its_oxygens_on_Si": 0.52, "share_of_its_oxygens_on_Hf": 0.52}, "Zr": {"effective_coordination_number": 4.58, "oxygen_bond_angstrom": 2.031, "share_of_its_oxygens_on_Si": 0.33, "share_of_its_oxygens_on_Hf": 0.33}}, "Si_O_Si_bridges": 41, "oxygens_on_one_Si": 14, "O_O_bonds": 0}, "structure_from_the_learned_potentials": {"cell_angstrom": [10.5, 10.5, 29.0], "elements": "O Si Si O O O Si O O O O Si O Si Si O Si Si O O O Si Si O O O O O O O O O Si O O O Si Si O O O Si O O O O Si O Si O Si O O O O Si O O Si Si O O Si Si O O Si O Si O O O Hf O O Hf O O Hf O O O Hf Hf Hf O O Hf O O Hf O O Hf O O O Hf O O O O O O Hf Hf O O O O O O O O O O O Hf Hf O O O O O O Hf Hf O O Hf O O Hf Hf Hf O O O O Hf O Hf Hf Hf Sm O Sm Zr O Sm O O Sm O Sm Zr O O O O O O O O Sm", "tags": "110111100111101011111011101101111001010000000011000001100111110010010000122122112221122122111222111111122111211212221221112122122211222221111221111111111111111111111", "positions_angstrom": [[1.528, 2.592, 9.524], [1.595, 7.979, 9.248], [0.545, 3.571, 8.677], [0.975, 2.72, 12.185], [10.458, 4.577, 9.826], [8.293, 1.552, 9.505], [7.159, 1.171, 12.86], [4.433, 6.752, 5.09], [5.133, 9.379, 5.586], [8.789, 9.562, 10.463], [4.858, 5.482, 9.318], [9.922, 6.045, 10.311], [2.33, 4.176, 14.231], [8.955, 9.348, 6.726], [7.301, 9.181, 11.004], [5.259, 4.156, 5.146], [10.04, 8.769, 17.491], [0.455, 7.829, 14.993], [1.746, 8.769, 14.871], [8.385, 0.828, 13.807], [7.42, 2.417, 11.839], [8.358, 6.497, 7.98], [3.102, 9.832, 11.207], [5.838, 1.56, 13.808], [6.499, 8.517, 14.47], [4.256, 7.725, 7.527], [8.534, 6.358, 9.57], [9.821, 6.04, 11.914], [6.817, 6.023, 7.904], [0.06, 10.058, 16.628], [0.114, 7.472, 16.618], [9.518, 8.32, 14.404], [5.43, 0.102, 9.331], [9.848, 2.943, 7.702], [9.446, 10.3, 7.94], [7.237, 7.766, 11.699], [4.066, 5.213, 5.524], [1.223, 1.748, 10.916], [5.896, 3.523, 7.556], [5.955, 1.586, 5.631], [10.474, 4.151, 5.413], [6.244, 3.152, 6.01], [1.408, 8.662, 7.763], [2.59, 8.597, 5.523], [10.284, 9.016, 5.801], [8.441, 7.936, 7.3], [7.125, 2.399, 10.238], [0.122, 0.726, 10.325], [6.064, 0.06, 6.244], [7.864, 3.404, 5.824], [1.165, 8.214, 6.23], [2.559, 4.74, 5.076], [1.379, 4.453, 7.579], [5.761, 1.572, 9.952], [2.448, 0.824, 11.615], [1.242, 4.994, 6.028], [0.971, 6.608, 6.059], [2.613, 6.719, 9.205], [5.903, 2.216, 15.341], [9.296, 0.269, 9.508], [6.41, 9.364, 9.66], [6.998, 3.942, 9.763], [9.262, 3.897, 6.488], [3.867, 6.323, 8.317], [1.954, 8.937, 10.496], [5.434, 0.229, 7.744], [4.122, 8.143, 5.929], [0.246, 7.273, 9.691], [6.134, 4.733, 8.617], [9.126, 5.378, 7.13], [7.634, 10.082, 6.087], [3.843, 5.244, 7.123], [4.021, 2.489, 17.99], [5.558, 7.669, 22.107], [5.557, 10.392, 21.914], [2.226, 5.301, 15.941], [9.058, 7.668, 22.106], [7.31, 5.182, 23.868], [3.741, 7.695, 18.694], [8.809, 3.677, 17.865], [9.06, 10.392, 21.914], [0.307, 2.742, 23.918], [9.058, 3.889, 23.495], [9.174, 4.902, 19.763], [7.324, 2.296, 18.467], [3.807, 5.183, 23.869], [9.056, 2.418, 22.106], [5.452, 5.247, 16.382], [3.807, 7.991, 23.921], [7.307, 2.741, 23.924], [9.042, 10.323, 19.846], [5.456, 8.739, 18.238], [7.099, 6.329, 20.213], [9.059, 9.138, 23.497], [0.308, 7.99, 23.92], [0.308, 10.433, 23.871], [2.444, 9.205, 18.05], [1.99, 5.152, 19.753], [0.944, 6.353, 14.528], [1.621, 1.377, 15.247], [4.049, 9.776, 15.565], [7.408, 9.054, 19.798], [2.349, 6.237, 18.038], [0.307, 5.183, 23.869], [2.058, 3.888, 23.495], [7.157, 7.452, 18.434], [3.762, 6.345, 20.293], [8.922, 5.106, 14.312], [7.308, 10.431, 23.871], [8.963, 1.08, 18.278], [5.53, 1.165, 18.392], [9.059, 5.142, 21.911], [2.262, 1.347, 18.005], [2.058, 10.391, 21.914], [5.558, 5.143, 21.912], [5.558, 2.418, 22.108], [7.291, 1.07, 20.251], [5.558, 3.889, 23.496], [7.307, 6.554, 22.395], [0.479, 3.805, 19.4], [5.84, 3.725, 17.933], [0.325, 6.177, 20.334], [2.058, 2.417, 22.106], [10.342, 8.956, 19.061], [3.808, 2.742, 23.921], [3.807, 1.302, 22.397], [5.574, 4.86, 19.813], [7.308, 7.99, 23.922], [2.057, 5.142, 21.912], [2.058, 9.138, 23.496], [4.132, 6.561, 15.396], [7.125, 6.347, 16.47], [0.307, 6.553, 22.394], [5.559, 9.139, 23.497], [0.306, 1.302, 22.396], [2.057, 7.669, 22.104], [3.808, 10.432, 23.872], [3.787, 9.068, 20.176], [6.74, 10.356, 12.006], [2.224, 10.464, 19.739], [8.92, 6.328, 18.44], [7.307, 1.303, 22.397], [3.807, 6.554, 22.394], [5.58, 10.169, 19.782], [2.878, 2.181, 13.86], [3.708, 3.833, 19.534], [9.166, 5.358, 16.454], [4.516, 8.423, 14.343], [7.069, 1.534, 16.254], [0.205, 2.388, 17.727], [0.388, 0.859, 20.23], [0.636, 4.238, 16.476], [0.232, 4.554, 13.283], [4.014, 10.19, 9.935], [8.123, 6.953, 13.414], [2.173, 10.265, 16.231], [7.343, 3.758, 19.982], [5.323, 6.235, 18.285], [6.104, 3.828, 15.161], [8.405, 8.773, 17.288], [4.38, 1.963, 15.889], [3.781, 9.163, 12.516], [3.785, 1.104, 20.225], [3.607, 4.194, 16.81], [8.014, 10.006, 15.418]]}, "structure_after_r2SCAN": {"cell_angstrom": [10.5, 10.5, 29.0], "elements": "O Si Si O O O Si O O O O Si O Si Si O Si Si O O O Si Si O O O O O O O O O Si O O O Si Si O O O Si O O O O Si O Si O Si O O O O Si O O Si Si O O Si Si O O Si O Si O O O Hf O O Hf O O Hf O O O Hf Hf Hf O O Hf O O Hf O O Hf O O O Hf O O O O O O Hf Hf O O O O O O O O O O O Hf Hf O O O O O O Hf Hf O O Hf O O Hf Hf Hf O O O O Hf O Hf Hf Hf Sm O Sm Zr O Sm O O Sm O Sm Zr O O O O O O O O Sm", "tags": "110111100111101011111011101101111001010000000011000001100111110010010000122122112221122122111222111111122111211212221221112122122211222221111221111111111111111111111", "positions_angstrom": [[1.525, 2.564, 9.489], [1.558, 7.94, 9.219], [0.545, 3.571, 8.677], [0.865, 2.573, 12.127], [10.444, 4.542, 9.853], [8.217, 1.492, 9.492], [7.179, 1.165, 12.84], [4.433, 6.752, 5.09], [5.133, 9.379, 5.586], [8.773, 9.485, 10.42], [4.857, 5.482, 9.319], [9.88, 6.021, 10.301], [2.191, 4.147, 14.078], [8.955, 9.348, 6.726], [7.273, 9.148, 10.956], [5.259, 4.156, 5.146], [9.799, 8.671, 17.385], [0.179, 7.75, 14.867], [1.462, 8.703, 14.711], [8.377, 0.885, 13.842], [7.414, 2.412, 11.819], [8.358, 6.497, 7.98], [3.03, 9.798, 11.115], [5.791, 1.474, 13.721], [6.161, 8.426, 14.368], [4.256, 7.725, 7.527], [8.498, 6.327, 9.563], [9.71, 6.048, 11.886], [6.817, 6.023, 7.904], [-0.203, 9.988, 16.542], [-0.109, 7.404, 16.506], [9.222, 8.214, 14.327], [5.382, 0.111, 9.321], [9.848, 2.943, 7.702], [9.446, 10.3, 7.94], [7.069, 7.707, 11.544], [4.066, 5.213, 5.524], [1.18, 1.684, 10.838], [5.896, 3.523, 7.556], [5.955, 1.586, 5.631], [10.474, 4.151, 5.413], [6.244, 3.152, 6.01], [1.408, 8.662, 7.763], [2.59, 8.597, 5.523], [10.284, 9.016, 5.801], [8.441, 7.936, 7.3], [7.078, 2.374, 10.228], [0.083, 0.681, 10.257], [6.064, 0.06, 6.244], [7.864, 3.404, 5.824], [1.165, 8.214, 6.23], [2.559, 4.74, 5.076], [1.379, 4.453, 7.579], [5.686, 1.569, 9.988], [2.422, 0.791, 11.516], [1.242, 4.994, 6.028], [0.971, 6.608, 6.059], [2.616, 6.713, 9.21], [5.719, 2.213, 15.205], [9.243, 0.226, 9.494], [6.392, 9.41, 9.632], [6.977, 3.923, 9.766], [9.262, 3.897, 6.488], [3.867, 6.323, 8.317], [1.855, 8.92, 10.455], [5.434, 0.229, 7.744], [4.122, 8.143, 5.929], [0.218, 7.198, 9.612], [6.134, 4.733, 8.617], [9.126, 5.378, 7.13], [7.634, 10.082, 6.087], [3.843, 5.244, 7.123], [3.758, 2.386, 17.824], [5.257, 7.517, 21.952], [5.256, 10.24, 21.758], [1.975, 5.214, 15.791], [8.756, 7.516, 21.95], [7.008, 5.03, 23.713], [3.45, 7.562, 18.546], [8.547, 3.549, 17.74], [8.759, 10.24, 21.759], [0.006, 2.589, 23.763], [8.756, 3.737, 23.34], [8.943, 4.726, 19.6], [7.048, 2.191, 18.333], [3.506, 5.031, 23.713], [8.755, 2.266, 21.95], [5.164, 5.174, 16.264], [3.506, 7.839, 23.765], [7.006, 2.589, 23.769], [8.742, 10.2, 19.697], [5.154, 8.632, 18.082], [6.739, 6.238, 20.08], [8.758, 8.986, 23.342], [0.007, 7.838, 23.765], [0.007, 10.281, 23.716], [2.142, 9.056, 17.892], [1.717, 4.997, 19.597], [0.643, 6.266, 14.436], [1.377, 1.362, 15.264], [3.769, 9.773, 15.415], [7.108, 8.937, 19.646], [2.059, 6.097, 17.886], [0.006, 5.031, 23.713], [1.757, 3.736, 23.34], [6.866, 7.339, 18.321], [3.467, 6.214, 20.138], [8.562, 4.873, 14.141], [7.006, 10.279, 23.716], [8.616, 0.899, 18.091], [5.251, 1.055, 18.246], [8.758, 4.99, 21.756], [2.053, 1.179, 17.877], [1.757, 10.239, 21.758], [5.257, 4.991, 21.757], [5.257, 2.266, 21.953], [7.002, 0.943, 20.107], [5.257, 3.737, 23.34], [7.006, 6.402, 22.24], [0.245, 3.676, 19.142], [5.571, 3.628, 17.778], [0.042, 6.01, 20.178], [1.757, 2.265, 21.951], [10.092, 8.841, 18.954], [3.507, 2.59, 23.766], [3.506, 1.15, 22.241], [5.296, 4.741, 19.673], [7.007, 7.838, 23.767], [1.756, 4.99, 21.757], [1.757, 8.986, 23.341], [3.827, 6.497, 15.314], [6.81, 6.305, 16.291], [0.006, 6.401, 22.239], [5.258, 8.987, 23.342], [0.005, 1.15, 22.24], [1.756, 7.517, 21.949], [3.506, 10.28, 23.717], [3.481, 8.929, 20.02], [6.818, 10.321, 12.008], [1.925, 10.328, 19.595], [8.6, 6.197, 18.354], [7.006, 1.151, 22.242], [3.506, 6.402, 22.239], [5.272, 10.053, 19.63], [2.739, 2.083, 13.765], [3.437, 3.698, 19.379], [8.915, 5.266, 16.296], [4.206, 8.343, 14.254], [6.852, 1.578, 16.173], [-0.055, 2.158, 17.375], [0.086, 0.734, 20.07], [0.375, 4.089, 16.165], [-0.017, 4.383, 13.19], [3.958, 10.133, 9.853], [7.751, 6.804, 13.365], [1.908, 10.153, 16.122], [7.065, 3.649, 19.848], [5.034, 6.122, 18.141], [5.84, 3.816, 14.979], [8.171, 8.63, 17.195], [4.209, 1.903, 15.735], [3.672, 9.117, 12.421], [3.499, 0.948, 20.093], [3.333, 4.086, 16.668], [7.671, 9.945, 15.365]]}, "notes_on_the_results": {"known_limit": "Where our DFT code holds a lanthanide's 4f shell in the core, it uses pslibrary's PAW files with an added f projector. That projector was set by agreement with VASP, so a repeat in VASP isn't wholly independent. "}, "run_times": ["melt and quench of 2 cells with the learned potential PET-MAD, 64 runs (165 atoms): 2,221 to 6,675 s each on 4 vCPUs (AMD EPYC, Intel Xeon).", "r²SCAN relaxation in our DFT code, 128 runs (165 atoms): 161 to 1,222 s each on 16 vCPUs (AMD EPYC, Intel Xeon).", "HSE06 single point in our DFT code, 4 runs (165 atoms): 526 to 1,057 s each on 16 vCPUs (AMD EPYC, Intel Xeon)."]}